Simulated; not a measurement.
{"formula": "ZrNi4Ru", "space_group": "F-43m", "property": "magnetic ground state among collinear orders", "method": {"name": "r²SCAN", "program": "dft", "known_error": "On metals of V to Ni other than oxides and halides in our tests, it told rightly whether a magnet has a net moment or is an antiferromagnet in 82 of 96, made strong magnets' net moments 14% too large on average, and gave moments to 13 of 22 that have no magnetic order. Its competing phases and elements may have used any of our builds. Put on one zero, their energies agreed within 0.13 meV per atom in nine of ten, but about one magnetic run in fifty ended in another state."}, "notes": ["The moments are spins alone, and a site's is that within a sphere whose radius is about 0.4 of its atom's shortest bond.", "Moments that are too large can reverse the polarisation's sign, as they do in iron.", "In our tests r²SCAN made most magnetic metals' net moments too large, a few by over half. A weak moment can be several times too large, and even a large one may not be real."], "caution": "Some of these results are doubtful; see the notes after them.", "structure": {"cell": {"a": 6.721}, "sites": [["Zr", "4a", 0, 0, 0], ["Ni", "16e", 0.6238, 0.6238, 0.6238], ["Ru", "4c", 0.25, 0.25, 0.25]], "relaxed_in": "r²SCAN", "starting_structure": "a calculated one from the Alexandria database"}, "values": {"magnetic_order": "ferromagnetic", "kind_of_order_is_decided_in_this_method": true, "net_moment_μB_per_formula_unit": 2.67, "magnetisation_T": 0.41, "site_moments_μB": {"Zr": -0.19, "Ni": 0.56, "Ru": 1.04}, "spin_polarisation_at_fermi_level_percent": -64, "list_of_orders": [{"order": "parallel spins", "energy_meV_per_magnetic_atom": 0}, {"order": "spins opposed in half of the Ni–Ni pairs at 2.40 Å (0.3 μB on Ni and 0.6 μB on Ru)", "energy_meV_per_magnetic_atom": 29}, {"order": "spins opposed in 2/3 of the Ni–Ni pairs at 2.40 Å (0.4 μB on Ni and no moment on Ru)", "energy_meV_per_magnetic_atom": 29}, {"order": "no moments", "energy_meV_per_magnetic_atom": 33}]}, "ground_state": {"method": "r²SCAN", "program": "dft", "energy_above_hull_meV_per_atom": 57}, "notes_on_the_results": {"notes": ["By their coarse meshes of k-points, the list's energies can be several meV off.", "The polarisation is averaged over about 0.1 eV, and is negative since it favours the minority spin.", "This is the lowest state found from 11 collinear starts. The list's distances and energies, per Ni or Ru atom, are from rougher runs with fewer k-points, on the structure relaxed from parallel spins. With the two compared states relaxed and with the full k-points, the best other state lies 27 meV per Ni or Ru atom higher.", "The ground state leaves out spin–orbit coupling, which is strong on Ru, and can change or remove the moments, and with them the order and any gap."]}}